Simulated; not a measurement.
{"formula": "Cs3Ag2CuF9", "space_group": "P-3m1", "property": "magnetic ground state among collinear orders", "method": {"name": "r²SCAN", "program": "dft", "known_error": "On oxides and halides that come out as metals without a U in our tests, it told rightly whether a magnet has a net moment or is an antiferromagnet in 25 of 44, and gave moments to 32 of 38 that have no magnetic order. Its competing phases and elements may have used any of our builds. Put on one zero, their energies agreed within 0.13 meV per atom in nine of ten, but about one magnetic run in fifty ended in another state."}, "notes": ["The moments are spins alone, and a site's is that within a sphere whose radius is about 0.4 of its atom's shortest bond.", "A label such as F1 counts that element's sites, in the structure's order.", "The polarisation is averaged over about 0.1 eV.", "Without a U, r²SCAN can turn an insulating oxide or halide with moments into a metal.", "r²SCAN can give a metal moments that are too large, or that the real one lacks, and can choose the wrong order."], "caution": "Some of these results are doubtful; see the notes after them.", "structure": {"cell": {"a": 6.156, "c": 7.556}, "sites": [["Cs", "1a", 0, 0, 0], ["Cs", "2d", "1/3", "2/3", 0.3279], ["Ag", "2d", "1/3", "2/3", 0.8209], ["Cu", "1b", 0, 0, 0.5], ["F", "3e", 0.5, 0, 0], ["F", "6i", 0.15, 0.85, 0.6473]], "relaxed_in": "r²SCAN", "starting_structure": "a calculated one from the Alexandria database"}, "values": {"magnetic_order": "ferromagnetic", "kind_of_order_is_decided_in_this_method": true, "net_moment_μB_per_formula_unit": 0.99, "magnetisation_T": 0.046, "site_moments_μB": {"Ag": -0.16, "Cu": 1.03, "F1": -0.08, "F2": 0.09}, "spin_polarisation_at_fermi_level_percent": 73, "list_of_orders": [{"order": "parallel spins", "energy_meV_per_magnetic_atom": 0}, {"order": "spins opposed in 2/3 of the Cu–Cu pairs at 6.16 Å and all at 7.56 Å", "energy_meV_per_magnetic_atom": 18.1}, {"order": "spins opposed in 1/3 of the Cu–Cu pairs at 6.16 Å and half at 7.56 Å", "energy_meV_per_magnetic_atom": 41}, {"order": "spins opposed in none of the Cu–Cu pairs at 6.16 Å and all at 7.56 Å", "energy_meV_per_magnetic_atom": 44}]}, "ground_state": {"method": "r²SCAN", "program": "dft", "energy_above_hull_meV_per_atom": 18}, "notes_on_the_results": {"notes": ["By their coarse meshes of k-points, the list's energies can be several meV off.", "The pairs that F bridges at over 140° are Ag–F–Cu at 4.30 Å (179°), all opposed; and Ag–F–Ag at 4.47 Å (180°), all parallel.", "This is the lowest state found from 15 collinear starts. The list's distances and energies, per Cu, are from rougher runs with fewer k-points, on the structure relaxed from parallel spins. With the two compared states relaxed and with the full k-points, the best other state lies 6.2 meV per Cu higher. The list leaves out further states, from +52 up.", "The Cu ions lie on a symmetry axis and, by a rough count from the net moment, may have their d level partly filled. Uniform strains that split it led to no clearly lower state, but no run started from a Jahn–Teller distortion that alternates from ion to ion. So r²SCAN could have missed a gap that needs such a distortion, or an order of the orbitals or charges.", "The minority spin has a gap of 0.27 eV, with the Fermi level within 0.05 eV of its upper edge."]}}